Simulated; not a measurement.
{"material": "I4/mmm XeF₂(110) on R-3m Bi₂Te₃(0001)", "family": "junctions of semiconductors and insulators", "design": {"substrate": "Bi2Te3", "film": "XeF2", "fit": 1}, "method": "One abrupt interface between two stoichiometric slabs in vacuum, at 0 K, with the film strained to the substrate. Indices are on the axes of each space group's standard setting. Each crystal was relaxed beforehand in r²SCAN+rVV10 in VASP. The learned potential PET-MAD ranked its faces and endings, and with D3 chose the arrangement, and but for magnetic metals and some other magnets set the film's thinning and inner displacements and each slab's far face, which DFT holds as they are. r²SCAN+rVV10 in our DFT code (PAW, 480 eV, dipole correction) relaxed up to 6 Å on each side of the interface, and the same atoms of each slab alone, for up to three pairs of endings. The values are those of the pair with the highest work of separation less the cost of its two cuts, which is the potential's less what the bare slabs gain in DFT. Band edges are those of the unstrained bulk crystals in HSE06, plus any spin–orbit shift, lined up by the atoms' potentials in each slab's middle, and followed to the interface along any field there. The spin–orbit shifts of Bi₂Te₃ are HSE06's own, on that build. They're how far the whole zone's edges move, against the mean potential, when the coupling is turned on. The spin–orbit shifts of XeF₂ are from r²SCAN in VASP.", "check_against_measurements": {"summary": "The valence offsets were compared with published measurements on 103 pairs, whatever face was measured, and the conduction offsets on 40, many of them derived from measured gaps. They were 0.91 and 0.93 eV off (root mean square). Half of the valence offsets were within 0.38 eV, but 19 missed by over 1 eV, and the worst by 3.9 eV. Sorted afterwards, those with a face that is said to be made neutral by a partly filled plane, or with a warning of a field, did no better than predicting no change, and those with a gap of over 6 eV were about 1.2 eV off. The work and the dipole are unchecked. About a fifth of the library was added after this comparison: most of its magnets, ordered alloys and semimetals, every crystal of over 24 atoms, and those with Pr, Nd or a noble gas.", "properties": {"valence offset": {"bar": "missed, with a mean error in a change of 0.92 eV, against a bar of 0.35 and 1.76 for predicting no change", "least_change_taken_as_resolved": "0.95 eV"}, "conduction offset": {"bar": "missed, with a mean error in a change of 0.70 eV, against a bar of 0.35 and 1.42 for predicting no change", "least_change_taken_as_resolved": "0.95 eV"}}}, "known_limit": "Our DFT code often warns that a k-mesh, which is shifted off Γ, lacks the crystal's symmetry. For 107 bulk crystals with that warning, the HSE06 gaps were within 0.1 eV of VASP's. Its effect on the slabs is untested.", "warnings": ["Nothing tests how far the two crystals would react in time, or whether this interface could be grown. Other faces, endings or oxygen contents can give very different values."], "caution": "Some of these results are doubtful; see the notes after them.", "substrate": {"formula": "Bi2Te3", "space_group": "R-3m", "lattice_lengths_A": [4.393, 4.393, 31.582], "face": "(0001)", "cells_in_the_ending": 1, "outer_planes_before_relaxing": "Te, Bi at 1.7 Å", "on_the_relaxed_bare_face": "each element's outermost atom lies at a depth of 0.0 Å for Te and 1.7 Å for Bi", "hse06_gap_eV": 0.08, "r2scan_rvv10_gap_without_spin_orbit_coupling_eV": 0.72, "spin_orbit_coupling_included": true, "bare_ionisation_energy_eV": 5.29, "bare_electron_affinity_eV": 5.21}, "film": {"formula": "XeF2", "space_group": "I4/mmm", "lattice_lengths_A": [4.113, 4.113, 7.028], "face": "(110)", "cells_in_the_ending": 1, "outer_planes_before_relaxing": "XeF₂, XeF₂ at 2.9 Å", "on_the_relaxed_bare_face": "each element's outermost atom lies at a depth of 0.0 Å for F and 0.0 Å for Xe", "note": "The lattice lengths are the unstrained crystal's, and the bare levels the strained film's.", "hse06_gap_eV": 3.88, "r2scan_rvv10_gap_without_spin_orbit_coupling_eV": 2.94, "spin_orbit_coupling_included": true, "bare_ionisation_energy_eV": 7.79, "bare_electron_affinity_eV": 3.92}, "fit": "5 cells of XeF₂(110) on 6 of Bi₂Te₃(0001), with [1-11] along [1-210], in 100.3 Å² and 195 atoms; the film is strained by +2.0% and −3.8% in the plane and +0.5% along its normal", "values": {"valence_offset_eV": -2.66, "conduction_offset_eV": 1.13, "work_of_separation_J_per_m2": 0.18, "shortest_distance_across_A": 3.48, "interface_dipole_eV": -0.16, "alignment": "straddling (type I), with the lower conduction edge in Bi₂Te₃ and the higher valence edge in Bi₂Te₃"}, "standard_errors": {}, "definitions": {"valence_offset_eV": "The film's valence edge less the substrate's.", "conduction_offset_eV": "The film's conduction edge less the substrate's.", "work_of_separation_J_per_m2": "The energy to part the interface into two relaxed slabs, with the film still strained.", "shortest_distance_across_A": "The shortest distance between an atom of the substrate and one of the film.", "interface_dipole_eV": "How far joining raises the film's levels against the substrate's, from where a common vacuum level puts them."}, "search": ["the learned potential PET-MAD, with D3's dispersion, relaxed 32 placings, and has a work of separation of 0.30 J/m² for this one", "Bi₂Te₃ ends, before relaxing and in one cell of its face, in Te, Bi at 1.7 Å", "XeF₂ ends, before relaxing and in one cell of its face, in XeF₂, XeF₂ at 2.9 Å"], "other_endings": [], "bonding": "shortest distance across 3.48 Å (F–Te, the film's atom first); contacts within 1.17 times their covalent radii and 0.7 Å of both atoms' shortest: none", "structure": {"cell_A": [[4.393, 0.0, 0.0], [0.0, 22.828, 0.0], [0.0, 0.0, 64.0]], "symbols": "Te Bi Te Bi Te Te Bi Te Bi Te Te Bi Te Bi Te Te Bi Te Bi Te Te Bi Te Bi Te Te Bi Te Bi Te Te Bi Te Bi Te Te Bi Te Bi Te Te Bi Te Bi Te Te Bi Te Bi Te Te Bi Te Bi Te Te Bi Te Bi Te Te Bi Te Bi Te Te Bi Te Bi Te Te Bi Te Bi Te Te Bi Te Bi Te Te Bi Te Bi Te Te Bi Te Bi Te Xe F F Xe F F Xe F F Xe F F Xe F F Xe F F Xe F F Xe F F Xe F F Xe F F Xe F F Xe F F Xe F F Xe F F Xe F F Xe F F Xe F F Xe F F Xe F F Xe F F Xe F F Xe F F Xe F F Xe F F Xe F F Xe F F Xe F F Xe F F Xe F F Xe F F Xe F F Xe F F Xe F F Xe F F Xe F F", "substrate_atoms": 90, "positions_from_the_learned_potential_A": [[0.01, 0.0, 7.1], [2.2, 1.27, 8.81], [0.0, 2.54, 10.87], [0.0, 0.0, 12.91], [2.2, 1.27, 14.63], [0.0, 2.54, 17.64], [2.2, 3.8, 19.36], [2.2, 1.27, 21.4], [0.0, 2.54, 23.44], [2.2, 3.8, 25.16], [2.2, 1.27, 28.17], [4.39, 2.54, 29.89], [0.02, 22.82, 31.87], [2.23, 1.28, 33.93], [0.06, 2.5, 35.65], [2.2, 3.81, 7.1], [0.01, 5.08, 8.81], [2.2, 6.34, 10.87], [2.2, 3.8, 12.91], [4.39, 5.07, 14.63], [2.2, 6.34, 17.64], [4.39, 7.61, 19.36], [4.39, 5.07, 21.4], [2.2, 6.34, 23.44], [4.39, 7.61, 25.16], [0.0, 5.07, 28.17], [2.2, 6.34, 29.89], [2.19, 3.82, 31.9], [4.38, 5.08, 34.03], [2.17, 6.33, 35.74], [0.01, 7.61, 7.1], [2.2, 8.88, 8.81], [0.0, 10.15, 10.87], [0.0, 7.61, 12.91], [2.2, 8.88, 14.63], [0.0, 10.15, 17.64], [2.2, 11.41, 19.36], [2.2, 8.88, 21.4], [0.0, 10.15, 23.44], [2.2, 11.41, 25.16], [2.2, 8.88, 28.17], [4.39, 10.15, 29.89], [4.39, 7.61, 31.91], [2.18, 8.87, 34.03], [4.39, 10.14, 35.72], [2.2, 11.42, 7.1], [0.01, 12.69, 8.81], [2.2, 13.95, 10.87], [2.2, 11.41, 12.91], [4.39, 12.68, 14.63], [2.2, 13.95, 17.64], [4.39, 15.22, 19.36], [4.39, 12.68, 21.4], [2.2, 13.95, 23.44], [4.39, 15.22, 25.16], [0.0, 12.68, 28.17], [2.2, 13.95, 29.89], [2.2, 11.41, 31.93], [0.0, 12.69, 34.04], [2.21, 13.97, 35.75], [0.01, 15.22, 7.1], [2.2, 16.49, 8.81], [0.0, 17.76, 10.87], [0.0, 15.22, 12.91], [2.2, 16.49, 14.63], [0.0, 17.75, 17.64], [2.2, 19.02, 19.36], [2.2, 16.49, 21.4], [0.0, 17.75, 23.44], [2.2, 19.02, 25.16], [2.2, 16.49, 28.17], [4.39, 17.75, 29.89], [4.37, 15.21, 31.91], [2.15, 16.47, 34.01], [4.34, 17.78, 35.68], [2.2, 19.03, 7.1], [0.01, 20.3, 8.81], [2.2, 21.56, 10.87], [2.2, 19.02, 12.91], [4.39, 20.29, 14.63], [2.2, 21.56, 17.64], [4.39, 22.83, 19.36], [4.39, 20.29, 21.4], [2.2, 21.56, 23.44], [4.39, 22.83, 25.16], [0.0, 20.29, 28.17], [2.2, 21.56, 29.89], [2.18, 19.0, 31.88], [4.37, 20.27, 33.93], [2.17, 21.56, 35.58], [1.53, 16.87, 56.85], [4.39, 15.55, 56.9], [2.18, 13.63, 56.85], [3.29, 14.58, 53.83], [1.76, 13.25, 53.84], [0.42, 15.91, 53.85], [1.53, 16.86, 50.86], [0.04, 15.49, 50.85], [2.15, 13.66, 50.85], [3.29, 14.58, 47.93], [1.8, 13.2, 47.93], [0.39, 15.94, 47.93], [1.53, 16.86, 45.01], [0.04, 15.49, 45.01], [2.15, 13.66, 45.01], [3.3, 14.57, 42.01], [1.77, 13.24, 42.02], [0.44, 15.9, 41.92], [1.68, 16.83, 38.95], [0.14, 15.53, 38.68], [2.2, 13.61, 39.1], [0.65, 12.31, 56.85], [3.51, 10.98, 56.9], [1.3, 9.07, 56.85], [2.41, 10.02, 53.83], [0.88, 8.69, 53.84], [3.94, 11.35, 53.85], [0.65, 12.29, 50.86], [3.56, 10.92, 50.85], [1.27, 9.1, 50.85], [2.41, 10.01, 47.93], [0.92, 8.64, 47.93], [3.9, 11.38, 47.93], [0.65, 12.29, 45.01], [3.56, 10.92, 45.01], [1.27, 9.1, 45.01], [2.41, 10.02, 41.99], [0.87, 8.7, 41.94], [3.95, 11.34, 41.98], [0.64, 12.3, 39.04], [3.48, 10.99, 38.9], [1.31, 9.06, 38.8], [4.16, 7.74, 56.85], [2.63, 6.42, 56.9], [0.42, 4.5, 56.85], [1.53, 5.45, 53.83], [4.39, 4.12, 53.84], [3.06, 6.78, 53.85], [4.17, 7.73, 50.86], [2.68, 6.35, 50.85], [0.39, 4.53, 50.85], [1.53, 5.45, 47.93], [0.04, 4.07, 47.93], [3.03, 6.81, 47.93], [4.17, 7.73, 45.01], [2.68, 6.35, 45.01], [0.39, 4.53, 45.01], [1.51, 5.48, 42.04], [4.38, 4.15, 41.98], [3.04, 6.81, 42.03], [4.16, 7.75, 39.0], [2.61, 6.44, 39.1], [0.31, 4.55, 38.96], [3.28, 3.17, 56.85], [1.75, 1.85, 56.9], [3.94, 22.76, 56.85], [0.65, 0.89, 53.83], [3.51, 22.38, 53.84], [2.18, 2.22, 53.85], [3.29, 3.16, 50.86], [1.8, 1.79, 50.85], [3.9, 22.79, 50.85], [0.65, 0.88, 47.93], [3.56, 22.33, 47.93], [2.15, 2.25, 47.93], [3.29, 3.16, 45.01], [1.8, 1.79, 45.01], [3.9, 22.79, 45.01], [0.64, 0.91, 42.07], [3.52, 22.39, 42.07], [2.17, 2.25, 42.01], [3.16, 3.23, 39.07], [1.64, 1.88, 39.01], [3.95, 22.8, 39.14], [2.4, 21.44, 56.85], [0.87, 20.11, 56.9], [3.06, 18.2, 56.85], [4.16, 19.15, 53.83], [2.63, 17.82, 53.84], [1.3, 20.48, 53.85], [2.41, 21.42, 50.86], [0.92, 20.05, 50.85], [3.03, 18.23, 50.85], [4.17, 19.14, 47.93], [2.68, 17.77, 47.93], [1.27, 20.51, 47.93], [2.41, 21.42, 45.01], [0.92, 20.05, 45.01], [3.03, 18.23, 45.01], [4.18, 19.11, 42.05], [2.65, 17.77, 41.99], [1.31, 20.45, 42.05], [2.45, 21.43, 39.22], [0.95, 20.06, 39.09], [3.22, 18.16, 39.07]], "relaxed_positions_A": [[0.01, 0.0, 7.1], [2.2, 1.27, 8.81], [0.0, 2.54, 10.87], [0.0, 0.0, 12.91], [2.2, 1.27, 14.63], [0.0, 2.54, 17.64], [2.2, 3.8, 19.36], [2.2, 1.27, 21.4], [0.0, 2.54, 23.44], [2.2, 3.8, 25.16], [2.2, 1.27, 28.17], [4.39, 2.54, 29.89], [0.02, 22.83, 31.89], [2.23, 1.28, 33.9], [0.06, 2.51, 35.62], [2.2, 3.81, 7.1], [0.01, 5.08, 8.81], [2.2, 6.34, 10.87], [2.2, 3.8, 12.91], [4.39, 5.07, 14.63], [2.2, 6.34, 17.64], [4.39, 7.61, 19.36], [4.39, 5.07, 21.4], [2.2, 6.34, 23.44], [4.39, 7.61, 25.16], [0.0, 5.07, 28.17], [2.2, 6.34, 29.89], [2.2, 3.83, 31.92], [4.39, 5.08, 33.98], [2.19, 6.33, 35.7], [0.01, 7.61, 7.1], [2.2, 8.88, 8.81], [0.0, 10.15, 10.87], [0.0, 7.61, 12.91], [2.2, 8.88, 14.63], [0.0, 10.15, 17.64], [2.2, 11.41, 19.36], [2.2, 8.88, 21.4], [0.0, 10.15, 23.44], [2.2, 11.41, 25.16], [2.2, 8.88, 28.17], [4.39, 10.15, 29.89], [4.39, 7.62, 31.93], [2.19, 8.88, 33.99], [4.39, 10.15, 35.69], [2.2, 11.42, 7.1], [0.01, 12.69, 8.81], [2.2, 13.95, 10.87], [2.2, 11.41, 12.91], [4.39, 12.68, 14.63], [2.2, 13.95, 17.64], [4.39, 15.22, 19.36], [4.39, 12.68, 21.4], [2.2, 13.95, 23.44], [4.39, 15.22, 25.16], [0.0, 12.68, 28.17], [2.2, 13.95, 29.89], [2.2, 11.42, 31.94], [0.01, 12.69, 33.99], [2.21, 13.97, 35.7], [0.01, 15.22, 7.1], [2.2, 16.49, 8.81], [0.0, 17.76, 10.87], [0.0, 15.22, 12.91], [2.2, 16.49, 14.63], [0.0, 17.75, 17.64], [2.2, 19.02, 19.36], [2.2, 16.49, 21.4], [0.0, 17.75, 23.44], [2.2, 19.02, 25.16], [2.2, 16.49, 28.17], [4.39, 17.75, 29.89], [4.37, 15.22, 31.93], [2.16, 16.48, 33.97], [4.34, 17.79, 35.65], [2.2, 19.03, 7.1], [0.01, 20.3, 8.81], [2.2, 21.56, 10.87], [2.2, 19.02, 12.91], [4.39, 20.29, 14.63], [2.2, 21.56, 17.64], [4.39, 22.83, 19.36], [4.39, 20.29, 21.4], [2.2, 21.56, 23.44], [4.39, 22.83, 25.16], [0.0, 20.29, 28.17], [2.2, 21.56, 29.89], [2.19, 19.01, 31.9], [4.37, 20.28, 33.9], [2.17, 21.57, 35.56], [1.53, 16.88, 56.85], [4.39, 15.55, 56.9], [2.19, 13.64, 56.85], [3.29, 14.59, 53.84], [1.76, 13.26, 53.85], [0.43, 15.92, 53.86], [1.54, 16.87, 50.86], [0.05, 15.49, 50.86], [2.15, 13.67, 50.86], [3.29, 14.58, 47.94], [1.8, 13.21, 47.94], [0.4, 15.95, 47.93], [1.54, 16.87, 45.01], [0.05, 15.49, 45.01], [2.15, 13.67, 45.01], [3.31, 14.58, 42.04], [1.79, 13.26, 42.07], [0.45, 15.89, 42.0], [1.69, 16.84, 39.03], [0.16, 15.55, 38.83], [2.2, 13.59, 39.16], [0.65, 12.31, 56.85], [3.51, 10.99, 56.9], [1.31, 9.07, 56.85], [2.41, 10.03, 53.84], [0.88, 8.69, 53.85], [3.94, 11.36, 53.86], [0.66, 12.3, 50.86], [3.56, 10.93, 50.86], [1.27, 9.1, 50.86], [2.42, 10.02, 47.94], [0.93, 8.64, 47.94], [3.91, 11.39, 47.93], [0.66, 12.3, 45.01], [3.56, 10.93, 45.01], [1.27, 9.1, 45.01], [2.4, 10.02, 42.0], [0.87, 8.71, 41.98], [3.93, 11.33, 42.01], [0.66, 12.3, 39.08], [3.51, 11.0, 39.02], [1.28, 9.03, 38.9], [4.17, 7.75, 56.85], [2.63, 6.42, 56.9], [0.43, 4.51, 56.85], [1.53, 5.46, 53.84], [4.4, 4.13, 53.85], [3.06, 6.79, 53.86], [4.17, 7.74, 50.86], [2.68, 6.36, 50.86], [0.4, 4.54, 50.86], [1.54, 5.45, 47.94], [0.05, 4.08, 47.94], [3.03, 6.82, 47.93], [4.17, 7.74, 45.01], [2.68, 6.36, 45.01], [0.4, 4.54, 45.01], [1.51, 5.48, 42.05], [4.38, 4.15, 42.04], [3.03, 6.79, 42.06], [4.13, 7.73, 39.03], [2.59, 6.44, 39.16], [0.3, 4.52, 39.03], [3.29, 3.18, 56.85], [1.76, 1.86, 56.9], [3.94, 22.77, 56.85], [0.65, 0.89, 53.84], [3.52, 22.39, 53.85], [2.19, 2.22, 53.86], [3.29, 3.17, 50.86], [1.8, 1.8, 50.86], [3.91, 22.8, 50.86], [0.66, 0.89, 47.94], [3.56, 22.34, 47.94], [2.15, 2.26, 47.93], [3.29, 3.17, 45.01], [1.8, 1.8, 45.01], [3.91, 22.8, 45.01], [0.64, 0.91, 42.1], [3.53, 22.41, 42.12], [2.16, 2.24, 42.08], [3.16, 3.22, 39.15], [1.65, 1.89, 39.2], [3.94, 22.77, 39.26], [2.41, 21.44, 56.85], [0.88, 20.12, 56.9], [3.06, 18.2, 56.85], [4.17, 19.16, 53.84], [2.64, 17.82, 53.85], [1.31, 20.49, 53.86], [2.42, 21.43, 50.86], [0.93, 20.06, 50.86], [3.03, 18.23, 50.86], [4.17, 19.15, 47.94], [2.68, 17.78, 47.94], [1.27, 20.52, 47.93], [2.42, 21.43, 45.01], [0.93, 20.06, 45.01], [3.03, 18.23, 45.01], [4.19, 19.11, 42.09], [2.67, 17.79, 42.06], [1.31, 20.44, 42.11], [2.45, 21.42, 39.29], [0.96, 20.07, 39.22], [3.21, 18.16, 39.17]], "largest_force_eV_per_A": 0.038}, "notes_on_the_results": {"warnings": ["Spin–orbit coupling may close or invert Bi₂Te₃'s gap, so its edges may be out by a few tenths of an eV.", "XeF₂ relaxed to a volume 9% under that of the measured structure from which it started.", "The comparison with measurements had no search of the whole zone, and took every spin–orbit shift from r²SCAN, so it doesn't test how the edges of Bi₂Te₃ are found here."]}, "run_times": ["structure search with the learned potential PET-MAD and D3 (195 atoms): 957 s on 16 vCPUs (AMD EPYC).", "r²SCAN+rVV10 potentials and edges of a bulk crystal in our DFT code, 2 runs (3 to 5 atoms): 5 to 7 s each on 16 vCPUs (AMD EPYC).", "HSE06 band edges of a bulk crystal in our DFT code, 2 runs (3 to 5 atoms): 7 to 10 s each on 16 vCPUs (AMD EPYC).", "r²SCAN+rVV10 relaxation of a slab in our DFT code, 3 runs (90 to 195 atoms): 108 to 1,600 s each on 16 vCPUs (Intel Xeon).", "r²SCAN+rVV10 single point of a slab in our DFT code (195 atoms): 345 s on 60 vCPUs (Intel Xeon).", "r²SCAN+rVV10 single point of a slab in our DFT code, 2 runs (90 to 105 atoms): 135 to 191 s each on 16 vCPUs (AMD EPYC, Intel Xeon).", "HSE06 band edges of Bi₂Te₃, at listed points and over the zone, in our DFT code (5 atoms): 14 s on 16 vCPUs (AMD EPYC).", "HSE06 band edges of Bi₂Te₃ over the zone, without and with spin–orbit coupling, each started from r²SCAN, in our DFT code (5 atoms): 174 s on 16 vCPUs (Intel Xeon).", "HSE06 band edges of XeF₂, at listed points and over the zone, in our DFT code (3 atoms): 11 s on 16 vCPUs (AMD EPYC)."]}